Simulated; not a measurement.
{"formula": "K2YUS4", "space_group": "P2/m", "property": "electric field gradients and quadrupole couplings", "method": {"name": "r²SCAN+rVV10", "program": "dft", "known_error": "In our tests on 74 crystals, none a known magnet or with a U, 83 quadrupole couplings lay typically 10% from the measured ones, but small ones can be far off, and in four salts with nearly degenerate d orbitals Fe's Mössbauer splittings were mostly 1.6 to 3 times too large."}, "notes": ["The gradients are for atoms at rest. Vzz is the tensor's principal value of largest size. A coupling is the size of eQVzz/h, for the isotope's tabulated quadrupole moment Q (Stone, IAEA, INDC(NDS)-0833, 2021). A site's number counts its element's sites in the structure's order.", "Spin–orbit coupling is left out, which can move the gradients at and beside U. In our tests it moved some heavy elements' by next to nothing, and Bi's in Bi₂Se₃ by over half.", "The gradients are those of the magnetic state, whose order, uneven filling of the orbitals or slight distortion can give a site a gradient or an asymmetry that the structure's symmetry forbids. Where it makes a site's atoms differ, the largest is given. An NQR line leaves out the hyperfine field of that order, which would split it.", "The remaining notes are on the crystal's structure and ground state.", "A partly filled 5f shell has several states in r²SCAN, and a calculation can end in one that is up to 0.1 eV per atom above the lowest, with another gap and another ranking of the magnetic orders.", "The ground state's moments on uranium are the spins alone, without the orbital moments that spin–orbit coupling brings. The real moments on uranium, and their order, may be quite different, or they may vanish.", "r²SCAN puts the filled 5f levels of uranium too high and the empty ones too low, which can close a gap, and then makes its magnetic order unreliable.", "r²SCAN+rVV10 can give a metal moments that are too large, or that the real one lacks, and can choose the wrong order."], "caution": "Some of these results are doubtful; see the notes after them.", "values": {"sites": {"K1": {"Vzz_1e21_V_per_m2": -1.8, "asymmetry": 0.02, "Vzz_axis": "at 47° to its shortest bond (to S)", "isotope": "39K", "quadrupole_coupling_size_MHz": 2.62, "highest_NQR_line_MHz": 1.31}, "K2": {"Vzz_1e21_V_per_m2": -1.56, "asymmetry": 0.01, "Vzz_axis": "at 46° to its shortest bond (to S)", "isotope": "39K", "quadrupole_coupling_size_MHz": 2.27, "highest_NQR_line_MHz": 1.14}, "Y": {"Vzz_1e21_V_per_m2": 1.81, "asymmetry": 0.07}, "U": {"Vzz_1e21_V_per_m2": null}, "S1": {"Vzz_1e21_V_per_m2": -0.95, "asymmetry": 0.54, "isotope": "33S", "quadrupole_coupling_size_MHz": 1.59, "highest_NQR_line_MHz": 0.834}, "S2": {"Vzz_1e21_V_per_m2": 1.03, "asymmetry": 0.4, "isotope": "33S", "quadrupole_coupling_size_MHz": 1.74, "highest_NQR_line_MHz": 0.891}}}, "structure": {"cell": {"a": 7.083, "b": 4.057, "c": 7.64, "beta": 107.84}, "sites": [["K", "1a", 0, 0, 0], ["K", "1e", 0.5, 0.5, 0], ["Y", "1f", 0, 0.5, 0.5], ["U", "1g", 0.5, 0, 0.5], ["S", "2m", 0.2308, 0, 0.7059], ["S", "2n", 0.2586, 0.5, 0.2924]], "relaxed_in": "r²SCAN+rVV10", "starting_structure": "a calculated one from the Alexandria database"}, "ground_state": {"method": "r²SCAN+rVV10", "program": "dft", "energy_above_hull_meV_per_atom": 8, "magnetic_order": "ferromagnetic", "kind_of_order_is_decided_in_this_method": false}, "notes_on_the_results": {"notes": ["In 10²¹ V/m², Vzz comes out as +12.5 (asymmetry 0.72) at U. That isn't given as a value, since the f shell may be partly filled, and this calculation can't be relied on for which of its orbitals are filled.", "At Y, S1 and S2, a coarser mesh of k-points may change the gradient by up to a quarter, or by 0.04 × 10²¹ V/m² where it is small.", "The remaining notes are on the crystal's structure and ground state.", "The magnetic order is undecided, since the lowest states are too close to rank with confidence."]}, "run_times": {"this_property": ["r²SCAN+rVV10 single point with electric field gradients, 2 runs (8 atoms, spin-polarised): 2.9 min (896 k-points) and 7.7 min (1,936 k-points) on 16 vCPUs (Intel Xeon)."]}}